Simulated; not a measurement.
{"formula": "Na5Cd3F12", "space_group": "P-62m", "property": "relaxed structure and formation energy", "method": {"name": "r²SCAN", "program": "dft", "known_error": "On oxides and halides in our tests, it missed measured formation enthalpies by 0.07 eV per atom and volumes by 1% on average. Its competing phases and elements may have used any of our builds. Put on one zero, their energies agreed within 0.13 meV per atom in nine of ten, but about one magnetic run in fifty ended in another state."}, "notes": ["A learned potential took the relaxation's first steps, and DFT finished it. No distortion of lower symmetry was looked for, except any that an order of spins or orbitals brings, so the crystal may be unstable against one.", "The hull is built from a list of measured and predicted phases of these elements, in the same method. Most of those were relaxed by a learned potential and then loosely by DFT, which in a few left the potential's cell as it was.", "The states at the Fermi level are averaged over about 0.1 eV.", "A label such as Na1 counts that element's sites, in the structure's order.", "The formation energy is relative to bcc Na, hcp Cd and F₂ molecules.", "Our list of phases has no other structure of this formula, so none was compared.", "r²SCAN can give a metal moments that are too large, or that the real one lacks, and can choose the wrong order."], "caution": "Some of these results are doubtful; see the notes after them.", "values": {"formation_energy_eV_per_atom": -2.558, "energy_above_hull_meV_per_atom": 43, "cohesive_energy_eV_per_atom": 3.51, "band_gap_eV": 0.0, "states_at_fermi_level_per_eV_per_atom": 0.5, "unenhanced_sommerfeld_coefficient_mJ_per_K2_per_mol_of_atoms": 1.17, "density_g_per_cm3": 4.18, "volume_Å3_per_atom": 13.51, "magnetic_order": "ferromagnetic", "kind_of_order_is_decided_in_this_method": false, "net_moment_μB_per_formula_unit": 1.0, "dimensions_of_bonding": 3, "is_polar": false, "nearest_neighbours_Å": {"Cd–F": 2.13, "Na–F": 2.23}, "neighbours": {"Na1": "9 F (6 at 2.48 and 3 at 2.75 Å)", "Na2": "7 F (1 at 2.23, 2 at 2.38 and 4 at 2.45 Å)", "Cd": "6 F (2 at 2.13, 2 at 2.19 and 2 at 2.25 Å) [CdF₆ octahedron, angles 77 to 104°]", "F1": "2 Cd at 2.19 Å and 3 Na (1 at 2.23 and 2 at 2.75 Å)", "F2": "2 Cd at 2.25 Å and 2 Na at 2.38 Å", "F3": "1 Cd at 2.13 Å and 4 Na (2 at 2.45 and 2 at 2.48 Å)"}, "shortest_distances_of_other_pairs_Å": {"Na–Na": 3.42, "Cd–Cd": 3.46, "Na–Cd": 3.46}, "lowest_mixture_of_other_formulas": [{"formula": "NaF", "space_group": "Fm-3m", "share_of_atoms": 0.5, "formation_energy_eV_per_atom": -2.951, "structure_is_from": "the Materials Project"}, {"formula": "CdF2", "space_group": "Fm-3m", "share_of_atoms": 0.45, "formation_energy_eV_per_atom": -2.495, "structure_is_from": "the Materials Project"}, {"formula": "F2", "space_group": "C2/c", "share_of_atoms": 0.05, "formation_energy_eV_per_atom": -0.048, "structure_is_from": "the Materials Project"}], "energy_above_that_mixture_meV_per_atom": 43}, "structure": {"cell": {"a": 9.497, "c": 3.46}, "sites": [["Na", "2c", "1/3", "2/3", 0], ["Na", "3f", 0.2841, 0, 0], ["Cd", "3g", 0.6597, 0, 0.5], ["F", "3f", 0.5185, 0, 0], ["F", "3f", 0.8108, 0, 0], ["F", "6k", 0.1947, 0.4535, 0.5]], "relaxed_in": "r²SCAN", "before_relaxation": {"source": "a calculated one from the Alexandria database", "space_group": "P-62m", "cell": {"a": 9.748, "c": 3.51}, "sites": [["Na", "2c", "1/3", "2/3", 0], ["Na", "3f", 0.2861, 0, 0], ["Cd", "3g", 0.6619, 0, 0.5], ["F", "3f", 0.52, 0, 0], ["F", "3f", 0.8119, 0, 0], ["F", "6k", 0.1955, 0.4523, 0.5]]}}, "notes_on_the_results": {"notes": ["A rougher run with slight opposed spins ended close enough in energy to parallel spins that those may not be the lowest, so the kind of order isn't decided.", "Through its 9 F, Na1 shares faces with 5 Na, edges with 6 Cd, and corners with 9 Na. Through its 7 F, Na2 shares faces with 2 Na, edges with 2 Na and 4 Cd, and corners with 6 Na and 2 Cd. Through its 6 F, Cd shares edges with 8 Na and 2 Cd, and corners with 2 Na.", "The relaxed crystal is itself among the listed phases, one from Alexandria.", "The crystal's carriers and moments are those of holes in its anions' p bands. A functional without exact exchange spreads such holes too far, and so can a hybrid on the same symmetric structure. A real crystal would probably trap them, on single anions or in bonds between two, and not be a magnetic metal."]}, "run_times": {"relaxation_and_ground_state": ["The learned potential PET-MAD, first guess at the structure, which DFT may not use (20 atoms): 12 s on 4 vCPUs (AMD EPYC).", "r²SCAN single point, 5 runs (20 atoms): from 33 s (160 k-points, light settings) to 67 s (378 k-points) on 4 vCPUs (Intel Xeon), summing to 4.3 min.", "r²SCAN single point, 6 runs (spin-polarised): from 23 s to 53 s (both of those: 40 atoms, 80 k-points, light settings) on 16 vCPUs (Intel Xeon), summing to 3.8 min.", "r²SCAN relaxation (20 atoms, 176 k-points, spin-polarised, 5 steps): 52 s on 16 vCPUs (Intel Xeon).", "r²SCAN single point with band energies, 2 runs (20 atoms, 378 k-points, spin-polarised): 42 s (bands at 12 k-points) and 52 s (bands at 104 k-points) on 16 vCPUs (Intel Xeon).", "Together these used 2.0 vCPU-hours."]}}